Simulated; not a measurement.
{"conductor": "Al3Zr (D023)", "space_group": "I4/mmm (139)", "shape": "a free-standing wire along [110]", "atoms_in_the_bare_cut's_repeat": "Al4Zr2", "nominal_diameter_nm_at_r²SCAN's_lattice": 0.48, "series": ["The wires of Al3Zr (D023) along [110]"], "about": "The ballistic conductance counts the channels that are open along the current, with the atoms at rest. It's the most that this perfect periodic structure could pass, with ideal contacts, and isn't a resistivity: a real line conducts far less once it's longer than a mean free path, and roughness can scatter its surface's states most.", "method": "Plane-wave PAW DFT in VASP, in r²SCAN, PBEsol and RPBE, at 450 eV, with the datasets Al and Zr_sv, about 11 Å of vacuum and no dipole correction. The structure is r²SCAN's, and in PBEsol and RPBE it's scaled evenly to that method's own bulk volume, without being relaxed again. The self-consistent run, which gives the work function, has a Gaussian smearing of 0.06 eV, and k-points that span 60 Å or more. In its fixed potential we took the bands and their slopes at 57 k-points in r²SCAN, on a mesh that is 6 times as fine near the Fermi level. Our own script then continued each level linearly across its cell of that mesh, found the chemical potential at 300 K, and averaged the number of open channels over the electrons' energies. The bulk's values are calculated likewise, along the same direction. The nominal diameter and cross-section are those of a cylinder that holds the conductor's atoms at the bulk's mean volume for an atom. The excess energy is at 0 K, over as much of the bulk crystal as its atoms make, with the rest as Zr metal. That is a lower bound, as the conductor may form a richer compound before it can stand beside that element. 1 fΩ m² is 10⁻¹⁵ Ω m², and one quantum is 77.5 µS.", "structure_found_by": "Of the round cuts of about this diameter through the crystal, we took the one that breaks the fewest bonds for its girth and keeps near the formula, by a count of bonds and not by DFT. It keeps r²SCAN's bulk lattice along its axis, in the shortest repeat. PBEsol relaxed all its atoms, both as cut and from a shaken start with no symmetry. The shaken one ended no lower, to within 4 meV, so r²SCAN then relaxed the other. Longer repeats and other packings weren't searched, so it needn't be the lowest form, and a real wire might reconstruct or break up. r²SCAN's relaxation has 0.1 eV of smearing, and k-points that span 80 Å or more. With those it also tried a start with parallel moments and one with mixed signs. The cell is 0.047 eV lower with moments, so it was relaxed again with them, and the other methods start from those. Each method's final run also started from larger moments, whose state is taken, with no further relaxation, if it's over 3 meV lower. r²SCAN was also searched again with its final run's settings, from parallel and mixed moments, and the lowest settled state is taken if it's over 3 meV lower, in that method alone and with no further relaxation. Another magnetic order may be lower still.", "tests": "Our sums gave free electrons' exact conductance within 1% in one, two and three dimensions, but they can miscount at a node or a small gap, usually upwards, unless the mesh there is very fine. Several metals' bulk conductances are within about 1% of those that a second code, our DFT code, gave by another method, and CoSi's and CuAl2's within 3%. A finer mesh moved most tested bulks' by at most about 1%. In six wires, of Cu, Ru, Mo, NiAl, CoSi and NbAs, a cutoff of 600 eV, 5 Å more vacuum or denser k-points in the self-consistent run moved r²SCAN's conductance by at most 1.3%, its excess energy by 0.2% and its work function by 0.09 eV (2%). Two other settings matter more. ", "lab_check": "The conductance hasn't been checked against measurements. The work functions missed our check, on 24 clean faces of ten elements, in films of 1.5 nm or more, against Derry, Kern and Worth's recommended values (as arXiv:1902.07811 quotes them). On average r²SCAN's were 0.28 eV (5.9%) off, PBEsol's 0.20 eV (4.2%) and RPBE's 0.41 eV (8.7%), mostly too low, where our mark was 5%. Their changes between faces were 38 to 43% off, against a mark of 35%, though about 89% had the right sign.", "doubts": ["Some of these results are doubtful; see the notes after them."], "results": {"r²SCAN": {"ballistic_conductance_along": {"[110]": {"in_quanta_of_2e2_over_h": 1.03, "per_area_of_the_cross_section_per_fOhm_m2": 0.436, "the_bulk's_per_fOhm_m2": 0.43, "over_the_bulk's": 1.02, "quanta_with_the_chemical_potential_shifted_by_eV": {"-0.2": 1.44, "-0.1": 1.02, "+0.1": 1.4, "+0.2": 1.77}, "percent_in_the_up_spin": 51, "conductivity_over_the_bulk's_if_all_states_had_one_lifetime": 0.531}}, "density_of_states_at_the_chemical_potential_per_eV_and_atom_of_the_conductor": 0.375, "the_bulk's_density_of_states": 0.238, "work_function_eV": 3.95, "excess_energy_eV_per_atom": 1.688, "excess_energy_per_nominal_surface_J_m2": 1.9, "moments_in_the_atoms'_spheres_muB": {"least": -0.03, "most": 0.44, "sum": 0.86}}, "PBEsol": {"lengths_scaled_by": 0.9977, "ballistic_conductance_along": {"[110]": {"in_quanta_of_2e2_over_h": 1.68, "per_area_of_the_cross_section_per_fOhm_m2": 0.716, "the_bulk's_per_fOhm_m2": 0.435, "over_the_bulk's": 1.65, "quanta_with_the_chemical_potential_shifted_by_eV": {"-0.2": 1.98, "-0.1": 1.6, "+0.1": 2.24, "+0.2": 2.45}, "percent_in_the_up_spin": 31, "conductivity_over_the_bulk's_if_all_states_had_one_lifetime": 0.758}}, "density_of_states_at_the_chemical_potential_per_eV_and_atom_of_the_conductor": 0.716, "the_bulk's_density_of_states": 0.256, "work_function_eV": 3.96, "excess_energy_eV_per_atom": 1.755, "excess_energy_per_nominal_surface_J_m2": 1.98, "moments_in_the_atoms'_spheres_muB": {"least": -0.01, "most": 0.31, "sum": 0.64}}, "RPBE": {"lengths_scaled_by": 1.0113, "ballistic_conductance_along": {"[110]": {"in_quanta_of_2e2_over_h": 1.44, "per_area_of_the_cross_section_per_fOhm_m2": 0.6, "the_bulk's_per_fOhm_m2": 0.422, "over_the_bulk's": 1.42, "quanta_with_the_chemical_potential_shifted_by_eV": {"-0.2": 1.91, "-0.1": 1.19, "+0.1": 2.35, "+0.2": 2.21}, "percent_in_the_up_spin": 39, "conductivity_over_the_bulk's_if_all_states_had_one_lifetime": 0.639}}, "density_of_states_at_the_chemical_potential_per_eV_and_atom_of_the_conductor": 0.762, "the_bulk's_density_of_states": 0.261, "work_function_eV": 3.83, "excess_energy_eV_per_atom": 1.493, "excess_energy_per_nominal_surface_J_m2": 1.64, "moments_in_the_atoms'_spheres_muB": {"least": -0.02, "most": 0.36, "sum": 0.72}}, "PBEsol+SOC": {"no_result": "It's magnetic in PBEsol, and we added spin–orbit coupling only where there are no moments."}}, "agreement_on_the_conductance_per_area": {"[110]": {"range_across_methods_as_percent_of_their_mean": 48, "it_is": "within 3% of the bulk's in at least one method"}}, "inside_the_wire": {"about": "In r²SCAN. The shares of the conductance along [110] weigh each state by its projections on the atoms' spheres, which favour d orbitals.", "a_bond_joins_atoms_of_the_ideal_cut_within_A": 3.4, "percent_of_the_bulk's_bonds_lost": 56, "mean_change_in_a_bond's_length_percent": -1.6, "widest_distance_across_between_nuclei_A": 3.5, "percent_of_atoms_that_lost_a_bond": 100, "percent_of_the_conductance_on_those": 100}, "structure_in_r²SCAN": {"repeat_A": [[5.654, 0.0, 0.0]], "currents'_directions": {"[110]": [1.0, 0.0, 0.0]}, "atoms_A": [["Zr", 0.0, 2.614, 7.08], ["Al", 2.827, 1.82, 6.466], ["Al", 1.414, 3.55, 4.9], ["Al", 4.24, 3.55, 4.9], ["Zr", 2.827, 4.486, 7.08], ["Al", 0.0, 5.28, 6.466]], "their_moments_muB": [0.46, 0.02, -0.02, -0.02, 0.46, 0.02]}, "notes_on_the_results": {"doubts": ["It has moments in r²SCAN, unlike the bulk in these runs. r²SCAN tends to overestimate a metal's moments, so they may be too large or spurious.", "In r²SCAN a start from larger moments didn't settle or gave no result.", "In RPBE the conductance changes by over half within 0.1 eV of the chemical potential, so a small error in the levels would move it much."]}, "run_times": ["r²SCAN relaxation of a bulk crystal, in VASP, 4 runs (2 to 8 atoms): 30 to 1,015 s each on 16 vCPUs (AMD EPYC, Intel Xeon).", "r²SCAN bands of a bulk crystal, in VASP (8 atoms): 2,958 s on 32 vCPUs (AMD EPYC).", "PBEsol relaxation of a bulk crystal, in VASP, 4 runs (2 to 8 atoms): 14 to 493 s each on 16 vCPUs (AMD EPYC).", "PBEsol bands of a bulk crystal, in VASP (8 atoms): 1,042 s on 32 vCPUs (Intel Xeon).", "RPBE relaxation of a bulk crystal, in VASP, 4 runs (2 to 8 atoms): 9 to 1,514 s each on 16 vCPUs (AMD EPYC, Intel Xeon).", "RPBE bands of a bulk crystal, in VASP (8 atoms): 1,830 s on 32 vCPUs (AMD EPYC).", "PBEsol bands with spin–orbit coupling of a bulk crystal, in VASP (8 atoms): 4,928 s on 32 vCPUs (Intel Xeon).", "PBEsol relaxation of a wire, in VASP, 2 runs (6 atoms): 69 to 88 s each on 16 vCPUs (AMD EPYC).", "r²SCAN relaxation of a wire, in VASP, 2 runs (6 atoms): 185 to 942 s each on 16 vCPUs (AMD EPYC).", "r²SCAN single point of a wire, in VASP, 5 runs (6 atoms): 103 to 1,281 s each on 16 vCPUs (AMD EPYC, Intel Xeon).", "r²SCAN bands of a wire, in VASP (6 atoms): 737 s on 16 vCPUs (Intel Xeon).", "r²SCAN single point of a bulk crystal, in VASP, 2 runs (2 to 8 atoms): 43 to 1,781 s each on 16 vCPUs (AMD EPYC).", "PBEsol bands of a wire, in VASP (6 atoms): 223 s on 16 vCPUs (AMD EPYC).", "PBEsol single point of a wire, in VASP (6 atoms): 46 s on 16 vCPUs (AMD EPYC).", "PBEsol single point of a bulk crystal, in VASP, 2 runs (2 to 8 atoms): 20 to 991 s each on 16 vCPUs (AMD EPYC).", "RPBE bands of a wire, in VASP (6 atoms): 248 s on 16 vCPUs (Intel Xeon).", "RPBE single point of a wire, in VASP (6 atoms): 74 s on 16 vCPUs (AMD EPYC).", "RPBE single point of a bulk crystal, in VASP, 2 runs (2 to 8 atoms): 32 to 856 s each on 16 vCPUs (AMD EPYC)."]}